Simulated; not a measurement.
{"formula": "Ba3CaIr2O9", "space_group": "C2/c", "property": "Bader charges", "method": {"name": "r²SCAN, with Bader's analysis of the density", "program": "our DFT code", "known_error": "In our tests on over 100 crystals, our DFT code's and VASP's mean charges of an element differed by 0.01 e in the median, and by about 0.3 e at most, in perchlorates, where our DFT code's match a calculation with all the electrons."}, "notes": ["Sites are numbered by element in the order of the structure's list, and are given only where an element's atoms differ by 0.05 e or more.", "A Bader charge is not an oxidation state: in a salt it's usually smaller, and in an alloy it also counts how the atoms share the space.", "Our own script averages the atoms' charges, and gives any maximum of the density on a bond between two like atoms of a non-metal or metalloid to those atoms.", "Electrons between the atoms, as in an electride, count as an atom's unless the density has a maximum there.", "The values leave out spin–orbit coupling.", "The remaining notes are on the crystal's structure and ground state.", "Without a U, r²SCAN can turn an insulating oxide or halide with moments into a metal.", "The magnetic orders were compared without spin–orbit coupling, which is strong on Ir, and can change which is lowest.", "r²SCAN can give a metal moments that are too large, or that the real one lacks, and can choose the wrong order."], "caution": "The crystal's structure or ground state is in some doubt; see the notes after the results.", "values": {"mean_charges_e": {"Ba": 1.62, "Ca": 1.56, "Ir": 1.93, "O": -1.14}, "charges_of_unlike_sites_e": {"O1": -1.08, "O2": -1.17, "O3": -1.17, "O4": -1.07, "O5": -1.18}, "mean_basin_volumes_Å3": {"Ba": 23.1, "Ca": 10.5, "Ir": 10.9, "O": 13.1}}, "structure": {"cell": {"a": 5.901, "b": 10.207, "c": 14.572, "beta": 90.59}, "sites": [["Ba", "4e", 0, 0.0002, 0.25], ["Ba", "8f", 0.0019, 0.3333, 0.5863], ["Ca", "4a", 0, 0, 0], ["Ir", "8f", 0.0043, 0.3335, 0.1638], ["O", "4e", 0, 0.4894, 0.25], ["O", "8f", 0.0083, 0.1791, 0.0886], ["O", "8f", 0.2222, 0.4102, 0.4148], ["O", "8f", 0.2332, 0.2559, 0.2531], ["O", "8f", 0.2392, 0.4104, 0.0913]], "relaxed_in": "r²SCAN", "starting_structure": "a calculated one from the Materials Project"}, "ground_state": {"method": "r²SCAN", "program": "our DFT code", "energy_above_hull_meV_per_atom": 8, "magnetic_order": "antiferromagnetic"}, "notes_on_the_results": {"notes": ["The remaining notes are on the crystal's structure and ground state.", "Another structure of this formula, one from the Materials Project in space group P-3m1, lies 5 meV per atom below the crystal.", "The starting and relaxed structures are both distorted forms of one more symmetric crystal, but about different axes of it. The given structure, and any values by direction, are those of one domain of that distortion. A mixture of domains, or warmth, could average the distortion out.", "By the formula's charges, its Ir has four 5d electrons, and in an octahedron spin–orbit coupling usually leaves such an ion with no moment (J = 0). So the real crystal may well have no moments on Ir, and no order of them. In our tests K₂OsBr₆ and Ba₂YIrO₆ kept their moments even with the coupling, though both are really non-magnetic (Warzanowski et al., doi:10.1103/PhysRevB.108.125120, 2023; and Hammerath et al., arXiv:1707.06027, 2017)."]}, "run_times": {"this_property": ["Our DFT code, r²SCAN single point with Bader charges (60 atoms, 120 k-points, spin-polarised): 11 min on 16 vCPUs (AMD EPYC)."]}}